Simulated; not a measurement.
{"formula": "Ti2Ir5GaB2", "space_group": "P4/mbm", "property": "orbital make-up of the electronic states", "method": {"name": "r²SCAN, with Löwdin's projections of the states", "program": "our DFT code", "known_error": "In our tests on 61 crystals, our DFT code and VASP agreed within 0.05 eV on a centre and 1 point on a share nine times in ten, but another choice of orbitals often changes a share by 10 to 60% of itself, and typically moves a centre by 0.1 eV, or by 0.3 for an early metal's d and 0.7 for a metal's p."}, "notes": ["Our DFT code projects the states on free atoms' orbitals, made orthogonal by Löwdin's method, and our own script averages over energy, so counts and shares are approximate.", "A shell's centre is the mean energy of the middle 80% of its filled states, over all its element's atoms, and its marks are the means around their 10% and 90% points. Its count includes its share of the bonds, so a formally empty shell has one too.", "Energies are from the Fermi level, and states are counted down to −12 eV, or −17 for Ti 3d, Ga 4s, Ga 4p and B 2p. A shell may have gaps between its marks, so its centre is a mean and needn't be a level. Weight in a distant band can pull a mark far out, and the centre too.", "Densities of states are of both spins, and are converged to about 5%, except beside narrow peaks and in dips. Those at the Fermi level are averaged over about 0.1 eV, so beside a steep edge they take in its tail.", "The rest of the states lies in shells that aren't named, such as most elements' outer s, or in no orbital, as between the atoms. Most metals' empty p shells aren't projected on, so their neighbours' counts and shares take in part of that weight.", "These states are calculated without spin–orbit coupling, which would split Ir 5d."], "caution": "The crystal's structure or ground state is in some doubt; see the notes after the results.", "values": {"filled_shells": {"Ti 3d": {"electrons_per_atom": 2.7, "centre_eV": -3.03, "lower_mark_eV": -6.4, "upper_mark_eV": -0.6}, "Ir 5d": {"electrons_per_atom": 7.9, "centre_eV": -4.22, "lower_mark_eV": -7.2, "upper_mark_eV": -1.8}, "Ga 4s": {"electrons_per_atom": 1.1, "centre_eV": -8.66, "lower_mark_eV": -10.9, "upper_mark_eV": -5.3}, "Ga 4p": {"electrons_per_atom": 2.4, "centre_eV": -5.05, "lower_mark_eV": -8.8, "upper_mark_eV": -2.1}, "B 2p": {"electrons_per_atom": 2.6, "centre_eV": -5.98, "lower_mark_eV": -8.5, "upper_mark_eV": -2.4}}, "states_at_the_fermi_level_per_eV_per_atom": 0.36, "mean_states_per_eV_per_atom_in_ranges_from_the_fermi_level": {"−1.5 to 0 eV": 0.29, "−0.3 to 0 eV": 0.33, "0 to 0.3 eV": 0.54, "0 to 1.5 eV": 0.97}, "shares_at_the_fermi_level_percent": {"Ir 5d": 51, "Ti 3d": 34, "B 2p": 4, "Ga 4p": 3, "Ga 4s": 1, "the rest": 8}, "states_at_the_fermi_level_per_eV_per_atom_of_its_element": {"Ti 3d": 0.61, "Ir 5d": 0.37, "Ga 4s": 0.042, "Ga 4p": 0.098, "B 2p": 0.065}}, "structure": {"cell": {"a": 9.142, "c": 3.079}, "sites": [["Ti", "4g", 0.1754, 0.6754, 0], ["Ir", "2c", 0, 0.5, 0.5], ["Ir", "8j", 0.0719, 0.2148, 0.5], ["Ga", "2a", 0, 0, 0], ["B", "4g", 0.3752, 0.8752, 0]], "relaxed_in": "r²SCAN", "starting_structure": "a calculated one from the Alexandria database"}, "ground_state": {"method": "r²SCAN", "program": "our DFT code", "energy_above_hull_meV_per_atom": 48, "magnetic_order": "antiferromagnetic"}, "notes_on_the_results": {"notes": ["Within 1.5 eV of the Fermi level the density of states, per eV and atom and averaged over about 0.1 eV, is highest (1.33) at +0.45 eV. Within 1.5 eV of the Fermi level it is lowest (0.20) at −0.50 eV.", "The remaining notes are on the crystal's structure and ground state.", "DFT often gives a metal weak moments that the real one lacks, so this one's may not be real."]}, "run_times": {"this_property": ["Our DFT code, r²SCAN single point with density of states (20 atoms, 192 k-points, 1,176-point k-mesh for the density of states, spin-polarised): 4.4 min on 16 vCPUs (AMD EPYC)."]}}